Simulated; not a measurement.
{"formula": "ZnCr2S4", "space_group": "Fd-3m", "property": "the electronic and static permittivities, Born charges and optical vibrations at Γ", "method": {"name": "the dielectric response, starting from the crystal as relaxed in PBE", "program": "our DFT code", "run_in": "PBE", "as_run": ["Our DFT code calculated the response to a field and the vibrations at Γ by perturbation theory in PBE, for the relaxed crystal, in its magnetic order and averaged over that order's domains. The k-mesh may be coarse for the vibrations. It wasn't refined further, since a small error in their forces would change the static permittivity by under 4%."], "by_quantity": ["birefringence: PBE, of the electrons alone, at long wavelengths; in size", "refractive index: PBE, of the electrons alone, at long wavelengths"], "in_general": "Perturbation theory gives the electronic permittivity and, except in most magnets, the Born charges. Where it can't take the ground state's functional, another stands in. Harmonic vibrations give the ions' part. Against measurements, r²SCAN's electronic permittivity was typically 5% off (HSE06's 2%), at worst 31% high or 66% low, and the top frequency 3%. Across 120 crystals, r²SCAN's static permittivity was typically 4% off below 20, and 21% above. Our DFT code gives the electrons' response and force constants. A repeat uses VASP. Our own scripts take slopes where runs give only forces or Berry phases, impose symmetry and sum rules, find the modes, and apply Gonze and Lee's formulas.", "caveats": ["In our tests r²SCAN's ε∞ was 7% above measurement in GaAs, but 29% in Cu₂O, whose band edge has d states."]}, "caution": "Some of these results are doubtful; see the notes after them.", "structure": {"origin_choice": 2, "cell": {"a": 10.011}, "sites": [["Zn", "8a", 0.125, 0.125, 0.125], ["Cr", "16d", 0.5, 0.5, 0.5], ["S", "32e", 0.2602, 0.2602, 0.2602]], "relaxed_in": "PBE", "starting_structure": "a measured one from the Crystallography Open Database"}, "values": {"electronic_permittivity": 10.54, "static_permittivity": 13.4, "refractive_index": 3.247, "birefringence": 0, "lowest_optical_vibration_at_Γ_in_cm⁻¹": 115, "highest_vibration_at_Γ_without_the_longitudinal_shift_in_cm⁻¹": 371, "highest_vibration_at_Γ_with_the_longitudinal_shift_in_cm⁻¹": 371}, "notes_on_the_results": {"notes": ["Our DFT code calculated the response to a field and the vibrations at Γ by perturbation theory in PBE, for the relaxed crystal, in its magnetic order and averaged over that order's domains. The k-mesh may be coarse for the vibrations. It wasn't refined further, since a small error in their forces would change the static permittivity by under 4%.", "Electronic permittivity ε∞, with the ions held: 10.54. Well below the gap and above the vibrations, the mean gives a refractive index of 3.247. In PBE, whose gaps are usually too narrow, the least direct gap is only 0.94 eV, so the index and the figures that follow from it may be too large. In our tests r²SCAN's ε∞ was 7% above measurement in GaAs, but 29% in Cu₂O, whose band edge has d states.", "Born charges in e, as means over directions: Zn +2.23, Cr +2.14 (principal values +1.42, +1.42 and +3.57), S −1.63.", "Static permittivity, with the ions free and the cell held: 13.4. Of the 2.82 that the ions add to the mean, 1.77 comes from the vibration at 317 cm⁻¹ (kinetic energy 51% Cr and 48% S), 0.40 from that at 115 cm⁻¹ (47% Zn, 28% Cr and 25% S) and 0.33 from that at 232 cm⁻¹ (51% Cr, 29% Zn and 21% S). The polar vibrations' mean frequency, weighted by what each adds and taken over inverse squares, is 224 cm⁻¹.", "Optical vibrations at Γ, without the longitudinal shift, in cm⁻¹: 115* (×3), 127 (×3), 135 (×3), 192 (×2), 232* (×3), 237 (×3), 249 (×2), 266, 280 (×3), 293 (×3), 297 (×2), 317* (×3), 334 (×3), 360* (×3), 364, 371. Those marked * are infrared-active. The lowest one's kinetic energy is 47% Zn, 28% Cr and 25% S, and the highest one's 100% S. With the field that a long polar wave brings, the highest frequency in any direction is 371 cm⁻¹, and that vibration's kinetic energy is 61% S and 35% Cr."], "on_the_method": {"caveats": ["In PBE, whose gaps are usually too narrow, the least direct gap is only 0.94 eV, so the index and the figures that follow from it may be too large."]}}, "run_times": {"this_calculation": ["Our DFT code, PBE DFPT Γ-point phonons, permittivity and Born charges with their ground state (28 atoms, 54 k-points, 96-point k-mesh for the field's response in a reduced basis, spin-polarised): 46 min on 16 vCPUs (AMD EPYC)."]}}